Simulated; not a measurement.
{"formula": "SrCoPdAs2", "space_group": "I-4m2", "property": "relaxed structure and formation energy", "method": {"name": "r²SCAN", "program": "dft", "known_error": "On magnetic metals in our tests, it missed measured formation enthalpies by 0.08 eV per atom and volumes by 2% on average. Its competing phases and elements may have used any of our builds. Put on one zero, their energies agreed within 0.13 meV per atom in nine of ten, but about one magnetic run in fifty ended in another state."}, "notes": ["A learned potential took the relaxation's first steps, and DFT finished it. No distortion of lower symmetry was looked for, except any that an order of spins or orbitals brings, so the crystal may be unstable against one.", "The hull is built from a list of measured and predicted phases of these elements, in the same method. Most of those were relaxed by a learned potential and then loosely by DFT, which in a few left the potential's cell as it was.", "In our tests the cohesive energies of 22 transition metals missed by 0.4 eV per atom on average, and a compound carries its elements' errors in proportion.", "The states at the Fermi level are averaged over about 0.1 eV.", "Our list of phases has no other structure of this formula, so none was compared.", "r²SCAN puts the magnetic metals Cr, Fe and Co too low in energy beside many of their compounds, so one that has been made can seem unstable, most of all where that element is among its competing phases. In our tests, the formation energies of CoSb, Co₂P, Zr₂Co, HfCo₂, FeGe, FeSi and Cr₃Si lay about 0.1 to 0.2 eV per atom above measured ones, but those of Pt's alloys with Cr or Fe (CrPt₃, FePt, FePt₃ and Fe₃Pt) lay about as far below.", "r²SCAN can give a metal moments that are too large, or that the real one lacks, and can choose the wrong order."], "caution": "Some of these results are doubtful; see the notes after them.", "structure": {"cell": {"a": 4.129, "c": 11.53}, "sites": [["Sr", "2a", 0, 0, 0], ["Co", "2c", 0, 0.5, 0.25], ["Pd", "2d", 0, 0.5, 0.75], ["As", "4e", 0, 0, 0.3658]], "relaxed_in": "r²SCAN", "before_relaxation": {"source": "a calculated one from the Alexandria database", "space_group": "I-4m2", "cell": {"a": 4.186, "c": 11.198}, "sites": [["Sr", "2a", 0, 0, 0], ["Co", "2c", 0, 0.5, 0.25], ["Pd", "2d", 0, 0.5, 0.75], ["As", "4e", 0, 0, 0.368]]}}, "values": {"formation_energy_eV_per_atom": -0.676, "energy_above_hull_meV_per_atom": 63, "cohesive_energy_eV_per_atom": 3.95, "band_gap_eV": 0.0, "states_at_fermi_level_per_eV_per_atom": 0.48, "unenhanced_sommerfeld_coefficient_mJ_per_K2_per_mol_of_atoms": 1.13, "density_g_per_cm3": 6.81, "volume_Å3_per_atom": 19.66, "magnetic_order": "antiferromagnetic", "kind_of_order_is_decided_in_this_method": true, "net_moment_μB_per_formula_unit": 0.0, "dimensions_of_bonding": 3, "is_polar": false, "nearest_neighbours_Å": {"Co–As": 2.46, "Pd–As": 2.46, "Sr–As": 3.3}, "neighbours": {"Sr": "8 As at 3.30 Å [distorted SrAs₈ cube]", "Co": "4 As at 2.46 Å and 4 Pd at 2.92 Å [CoAs₄ tetrahedron, angles 107 to 114°]", "Pd": "4 As at 2.46 Å and 4 Co at 2.92 Å [PdAs₄ tetrahedron, angles 107 to 114°]", "As": "2 Co at 2.46 Å, 2 Pd at 2.46 Å and 4 Sr at 3.30 Å"}, "shortest_distances_of_other_pairs_Å": {"Sr–Co": 3.55, "Sr–Pd": 3.55}, "lowest_mixture_of_other_formulas": [{"formula": "Sr3Pd4As4", "space_group": "Pmmm", "share_of_atoms": 0.55, "formation_energy_eV_per_atom": -0.991, "structure_is_from": "OQMD"}, {"formula": "SrCo2As2", "space_group": "I4/mmm", "share_of_atoms": 0.25, "formation_energy_eV_per_atom": -0.608, "structure_is_from": "the Materials Project"}, {"formula": "CoAs2", "space_group": "P2_1/c", "share_of_atoms": 0.15, "formation_energy_eV_per_atom": -0.277, "structure_is_from": "the Materials Project"}, {"formula": "Co", "share_of_atoms": 0.05}], "energy_above_that_mixture_meV_per_atom": 63}, "notes_on_the_results": {"notes": ["Through its 8 As, Sr shares faces with 4 Sr, edges with 4 Sr, 4 Co and 4 Pd, and corners with 8 Co and 8 Pd. Through its 4 As, Co shares edges with 4 Sr and 4 Pd, and corners with 8 Sr and 4 Co (Co–As–Co 114°). Through its 4 As, Pd shares edges with 4 Sr and 4 Co, and corners with 8 Sr and 4 Pd (Pd–As–Pd 114°).", "The formation energy is relative to fcc Sr (ferromagnetic in r²SCAN, unlike the real metal; the moments lower that metal by about 8 meV per Sr atom), ferromagnetic fcc Co (lower in r²SCAN than its usual form), fcc Pd (ferromagnetic in r²SCAN, unlike the real metal; the moments lower that metal by about 10 meV per Pd atom) and black As (not its usual form).", "Against the structure on which the magnetic orders were first compared, the lowest one's relaxation strains the crystal by up to 3.3%."]}, "run_times": {"relaxation_and_ground_state": ["The learned potential PET-OMat, first guess at the structure, which DFT may not use (5 atoms): 14 s on 4 vCPUs (Intel Xeon).", "r²SCAN single point, 8 runs: from 14 s (5 atoms, 400 k-points, light settings) to 63 s (10 atoms, 200 k-points, spin-polarised, light settings) on 4 vCPUs (Intel Xeon), summing to 4.4 min.", "r²SCAN single point, 3 runs (spin-polarised): from 29 s (10 atoms, 432 k-points) to 48 s (10 atoms, 288 k-points, light settings) on 16 vCPUs (Intel Xeon), summing to 1.8 min.", "r²SCAN relaxation (5 atoms, 400 k-points, spin-polarised, 7 steps): 58 s on 4 vCPUs (Intel Xeon).", "r²SCAN relaxation (10 atoms, 432 k-points, spin-polarised, 6 steps): 57 s on 16 vCPUs (Intel Xeon).", "r²SCAN single point with band energies (10 atoms, 432 k-points, bands at 207 k-points, spin-polarised): 2.4 min on 16 vCPUs (Intel Xeon).", "Together these used 1.7 vCPU-hours."]}}